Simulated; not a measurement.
{"material": "A free film of polar orthorhombic (Pca2₁) ZrO2 with (010) faces, 6 layers of cations thick, at its crystal's own lattice, with 1 × (3 O replaced by 2 N) on each face of the cell", "series": ["A free film of polar orthorhombic (Pca2₁) ZrO2 with (010) faces, 6 layers of cations thick, at its crystal's own lattice, with both faces ended alike. What changes is the ending.", "A free film of a compound in the phase polar orthorhombic (Pca2₁) with (010) faces, 6 layers of cations thick, at its crystal's own lattice, with 1 × (3 O replaced by 2 N) on each face of the cell. What changes is the compound.", "A free film of ZrO2 with faces that come from the fluorite cube's {100}, 6 layers of cations thick, at its crystal's own lattice, with 1 × (3 O replaced by 2 N) on each face of the cell. What changes is the phase and its face."], "method": "Plane-wave PAW DFT in VASP 6.6.1, with static nuclei and a 600 eV cutoff, on a neutral periodic film of Zr12O18N4 with 14 Å of vacuum and a dipole correction. It was cut from the crystal's r²SCAN+rVV10 structure (indexed on a cell of 5.273, 5.062 and 5.085 Å at 90.0°, 90.0° and 90.0°), with a face of 5.085 × 5.273 Å at 90.0°. Energies are on a 2×2 k-mesh that is shifted off Γ. Levels are on a 2×2 one with Γ, which can miss a band's edge, and so are HSE06's energies, as differences from r²SCAN+rVV10's. One-shot HSE06 is HSE06's energy and levels on r²SCAN+rVV10's orbitals, without self-consistency. There is no vibrational energy, substrate or electrode. The learned potential PET-MAD, with an electrostatic term of ours, relaxed 493 arrangements of a face on 1 cut of the crystal, with the inside held, and then 47 whole films. It also relaxed 5 starts made from the forms that like films take at another thickness or strain, in a smaller cell or in a like compound. With steps from PET-MAD, r²SCAN+rVV10 relaxed 6 structures, and this is the lowest that keeps the phase. The others ended +0.04, +0.17, +0.21, +0.21 and +0.34 eV from it. No larger cell was searched, and no other phase unless this film or a like one fell into it. Every atom was free, with no symmetry. The other functionals' values are single points on that structure and on its crystal's. By our own marks, a film keeps its phase if at most a twentieth of its middle layers' bonds break, as few are new, and as vectors they lie within 0.35 Å of the crystal's on average. A bond that moves by over 1.2 Å counts as broken.", "known_errors": ["We have no measured energy for this sort of ending.", "The crystals' ionisation energies in HSE06, one-shot or self-consistent, against 9 from photoemission on oxides and GaN: 7% off on average (our mark is 10%), and 3 are too large in size; the changes between them are 71% off (mark 50%), and 24 of 27 go the right way. This missed our marks.", "A search with twice the effort, from another seed, found a lower form, by over 0.02 J/m², in 3 of 34 films with an ending or moved ions that keep their phase. The largest gain was 0.09 J/m², or 8% of their mean surface energy.", "The records give the forms so found, but a film with no such start may have missed as much.", "In PBEsol, Quantum ESPRESSO's energies for each area differ from VASP's by 1.1% on average, in 82 of our bare films.", "On average over the 319 of our bare ZrO2 films that had both, one-shot HSE06 differs from self-consistent HSE06 by 0.2% in the energy for each area, +0.05 eV (+0.6%) in the ionisation energy and +0.12 eV (+2.4%) in the gap."], "doubts": ["Some of these results are doubtful; see the notes after them."], "thickness_at_the_crystal's_density_nm": 1.52, "r²SCAN+rVV10_phase": "Of the 40 bonds that its middle has as cut, it has broken 0, and it has made 0 new. As vectors they lie 0.10 Å from the crystal's. The coordination there is 6.8. So it keeps its phase.", "energies": {"about": "The film's energy over that of its crystal and the gases, for the area of its two faces, so it's their mean. The cell takes up 4 NH3 and gives off 6 H2O, as free molecules at 0 K.", "surface_energy_J_per_m2": {"r²SCAN+rVV10": 5.098, "r²SCAN": 4.819, "PBEsol": 4.331, "LDA": 4.762, "one-shot HSE06": 4.423, "HSE06": 4.425, "spread_as_percent_of_the_main_value": 15}, "the_compound's_usual_phase": "monoclinic (P2₁/c)", "the_film's_energy_over_that_phase's_crystal_and_the_gases_meV_per_cation": {"r²SCAN+rVV10": 1456.7, "r²SCAN": 1394.2, "PBEsol": 1260.3, "LDA": 1368.1, "one-shot HSE06": 1296.1, "HSE06": 1296.9}, "its_own_crystal's_part_of_that_meV_per_cation": {"r²SCAN+rVV10": 34.8, "r²SCAN": 50.0, "PBEsol": 52.3, "LDA": 40.1, "one-shot HSE06": 62.4, "HSE06": 62.7}, "coverage": "3.73 × (3 O replaced by 2 N) per nm²", "energy_of_the_change_from_the_bare_film_eV": {"for": "each (3 O replaced by 2 N)", "r²SCAN+rVV10": 5.029, "r²SCAN": 4.949, "PBEsol": 4.388, "LDA": 4.74, "one-shot HSE06": 4.477, "HSE06": 4.485, "methods_agree_on_the_sign": "yes"}}, "r²SCAN+rVV10_stress": {"about": "The film's stress beyond its crystal's, as the mean of its two faces. It's positive where a face would shrink, and x is along the cell's first axis.", "surface_stress_N_per_m": {"xx": -5.32, "yy": -3.76, "xy": -2.99}}, "r²SCAN+rVV10_polarisation": {"cations'_mean_shift_against_the_anions_along_x_y_and_the_normal_A": {"in_the_crystal": [-0.289, 0.0, 0.0], "in_the_film's_middle": [-0.33, 0.0, 0.0]}, "about_that_shift": "The film's is the crystal's, plus the mean change in each middle cation's offset from the centre of the 8 anions that are its nearest in the unstrained crystal.", "that_shift_in_the_middle_along_the_crystal's_as_percent_of_it": 114}, "levels_eV": {"the_top's_vacuum_over_the_bottom's": {"r²SCAN+rVV10": 0.0, "r²SCAN": 0.0, "PBEsol": 0.0, "LDA": 0.0, "HSE06": 0.0}, "about_the_edges": "Against the vacuum beside each face. The film's own edges are its last filled and first empty levels, wherever in the film they lie. The crystal's edges are those of the bulk, placed by the mean potential at the middle layers' cations, so they leave out surface states and confinement.", "the_film's_own_edges": {"r²SCAN+rVV10": {"top": {"ionisation_energy": 5.33, "electron_affinity": 2.63}, "bottom": {"ionisation_energy": 5.32, "electron_affinity": 2.63}, "gap": 2.7}, "one-shot HSE06": {"top": {"ionisation_energy": 5.83, "electron_affinity": 2.33}, "bottom": {"ionisation_energy": 5.83, "electron_affinity": 2.32}, "gap": 3.5}, "HSE06": {"top": {"ionisation_energy": 5.74, "electron_affinity": 2.31}, "bottom": {"ionisation_energy": 5.74, "electron_affinity": 2.31}, "gap": 3.43}}, "the_crystal's_edges": {"r²SCAN+rVV10": {"top": {"ionisation_energy": 6.02, "electron_affinity": 1.64}, "bottom": {"ionisation_energy": 6.02, "electron_affinity": 1.64}, "gap": 4.38}, "one-shot HSE06": {"top": {"ionisation_energy": 6.77, "electron_affinity": 1.16}, "bottom": {"ionisation_energy": 6.77, "electron_affinity": 1.16}, "gap": 5.61}, "HSE06": {"top": {"ionisation_energy": 6.63, "electron_affinity": 1.12}, "bottom": {"ionisation_energy": 6.63, "electron_affinity": 1.12}, "gap": 5.51}}, "change_in_the_crystal's_ionisation_energy_from_the_bare_film_as_the_faces'_mean": {"r²SCAN+rVV10": -1.63, "one-shot HSE06": -1.63, "HSE06": -1.78, "methods_agree_on_the_sign": "yes"}}, "r²SCAN+rVV10_structure": {"about": "Coordinations are Hoppe's effective ones, with their weighted bond lengths. An anion's charge is Bader's, with its hydrogens'. A face's anions are those down to 1.2 Å under its outer layer of cations.", "space_group_within_0.05_A": "Pc", "its_cut_leaves_two_like_faces": true, "the_crystal": {"coordination": 6.8, "bond_A": 2.148, "bader_charge_e": 2.68, "anions": ["4 O on 3 cations at 2.12 Å, -1.33 e", "4 O on 4 cations at 2.19 Å, -1.35 e"]}, "layers_of_cations_from_the_top": {"coordination": [4.7, 6.5, 6.8, 6.8, 6.5, 4.7], "bond_A": [2.051, 2.164, 2.15, 2.15, 2.164, 2.051], "bader_charge_e": [2.4, 2.59, 2.68, 2.68, 2.59, 2.4]}, "spacings_between_them_A": [2.123, 2.701, 2.336, 2.701, 2.123], "their_changes_from_the_crystal's_percent": [-10.0, -0.1, -1.0, -0.1, -10.0], "each_face's_anions_and_any_foreign_ones_inside": {"top": ["1 N on 4 cations at 2.13 Å, -1.68 e", "1 O on 2 cations at 2.03 Å, -1.31 e", "2 O on 4 cations at 2.20 Å, -1.38 e"], "bottom": ["1 N on 4 cations at 2.13 Å, -1.68 e", "1 O on 2 cations at 2.03 Å, -1.31 e", "2 O on 4 cations at 2.20 Å, -1.38 e"], "inside": ["2 N on 4 cations at 2.09 Å, -1.56 e"]}, "cell_A": [[5.085, 0.0, 0.0], [0.0, 5.273, 0.0], [0.0, 0.0, 28.6]], "fractional_positions": {"O": "0.9835 0.7468 0.7556; 0.4923 0.2590 0.6905; 0.9926 0.2392 0.6841; 0.6260 0.1192 0.6036; 0.1277 0.3720 0.6023; 0.6140 0.6274 0.5751; 0.1263 0.8761 0.5723; 0.4950 0.2597 0.5079; 0.9905 0.2361 0.5075; 0.9905 0.7361 0.4925; 0.4950 0.7597 0.4921; 0.1263 0.3761 0.4277; 0.6141 0.1273 0.4249; 0.1278 0.8719 0.3977; 0.6261 0.6192 0.3964; 0.9929 0.7390 0.3159; 0.4925 0.7588 0.3095; 0.9835 0.2463 0.2444", "Zr": "0.7637 0.9514 0.7097; 0.2029 0.5457 0.7093; 0.7225 0.4701 0.6363; 0.2488 0.0262 0.6342; 0.2421 0.5299 0.5409; 0.7442 0.9667 0.5408; 0.7443 0.4667 0.4592; 0.2421 0.0299 0.4591; 0.2490 0.5261 0.3658; 0.7228 0.9700 0.3637; 0.2032 0.0455 0.2907; 0.7640 0.4512 0.2903", "N": "0.4838 0.7495 0.6767; 0.9832 0.7498 0.6633; 0.9835 0.2497 0.3367; 0.4841 0.2494 0.3233"}}, "notes_on_the_results": {"doubts": ["The bare film that its change counts from is only metastable, 0.37 J/m² over one that has left the phase, in r²SCAN+rVV10."]}, "run_times": ["a crystal's r²SCAN+rVV10 relaxation in VASP, with steps from PET-MAD, 2 runs (12 atoms): 274 to 1,361 s each on 16 vCPUs (AMD EPYC).", "a search of the faces with the learned potential PET-MAD, 5 runs (34 to 36 atoms): 105 to 364 s each on 16 vCPUs (AMD EPYC, Intel Xeon).", "a film's r²SCAN+rVV10 relaxation in VASP, with steps from PET-MAD, 11 runs (34 to 36 atoms): 322 to 1,279 s each on 16 vCPUs (AMD EPYC, Intel Xeon).", "relaxations with the learned potential PET-MAD, 9 runs (34 to 36 atoms): 21 to 85 s each on 8 vCPUs (AMD EPYC, Intel Xeon).", "a film's single points in VASP, in r²SCAN+rVV10, r²SCAN, PBEsol and the LDA, with Bader's charges by critic2, 2 runs (34 to 36 atoms): 562 to 606 s each on 16 vCPUs (AMD EPYC).", "a film's one-shot HSE06 single point in VASP, after one in r²SCAN+rVV10, 2 runs (34 to 36 atoms): 342 to 412 s each on 16 vCPUs (AMD EPYC, Intel Xeon).", "a film's HSE06 single point in VASP, after one in r²SCAN+rVV10, 2 runs (34 to 36 atoms): 1,712 to 2,322 s each on 32 vCPUs (AMD EPYC).", "a crystal's single points in VASP, in r²SCAN+rVV10, r²SCAN, PBEsol and the LDA, with Bader's charges by critic2 (12 atoms): 230 s on 8 vCPUs (AMD EPYC).", "a crystal's one-shot HSE06 single point in VASP, after one in r²SCAN+rVV10, 3 runs (12 atoms): 86 to 197 s each on 8 vCPUs (AMD EPYC).", "a crystal's HSE06 single point in VASP, after one in r²SCAN+rVV10 (12 atoms): 710 s on 16 vCPUs (Intel Xeon).", "a crystal's single points in VASP, in r²SCAN+rVV10, r²SCAN, PBEsol and the LDA, with Bader's charges by critic2, 2 runs (12 atoms): 179 to 240 s each on 16 vCPUs (AMD EPYC).", "a crystal's HSE06 single point in VASP, after one in r²SCAN+rVV10, 2 runs (12 atoms): 1,148 to 1,197 s each on 32 vCPUs (AMD EPYC).", "a molecule's r²SCAN+rVV10 relaxation in VASP, and its single points in the other functionals, 2 runs (3 to 4 atoms): 344 to 457 s each on 16 vCPUs (AMD EPYC, Intel Xeon)."]}